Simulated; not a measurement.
{"formula": "Ba3InSn2O9", "space_group": "P-3m1", "property": "plasma frequency and Fermi velocity", "method": {"name": "r²SCAN", "program": "The DFT code and BoltzTraP2 26.3.1", "known_error": "In our tests on 28 metals, its plasma frequencies missed the measured ones by 13% in the median and were mostly too high, most of all in the magnets Fe and FeSn, at 1.7 and 2.6 times the measured."}, "notes": ["BoltzTraP2 interpolated the bands from 724 irreducible k-points. The sums over the Fermi surface are at 300 K, without spin–orbit coupling. The plasma frequency is Drude's, unscreened. All electrons are taken to have one mean free path λ, which isn't calculated. Correlations that make electrons heavier are left out.", "These are the figures of the magnetic order that is given, and can change much with that order.", "The remaining notes are on the crystal's structure and ground state.", "r²SCAN can give a metal moments that are too large, or that the real one lacks, and can choose the wrong order."], "caution": "The crystal's structure or ground state is in some doubt; see the notes after the results.", "structure": {"cell": {"a": 5.895, "c": 7.253}, "sites": [["Ba", "1a", 0, 0, 0], ["Ba", "2d", "1/3", "2/3", 0.3375], ["In", "1b", 0, 0, 0.5], ["Sn", "2d", "1/3", "2/3", 0.8369], ["O", "3e", 0.5, 0, 0], ["O", "6i", 0.1705, 0.8295, 0.6725]], "relaxed_in": "r²SCAN", "starting_structure": "a calculated one from the Alexandria database"}, "values": {"plasma_frequency_eV": 1.32, "rms_fermi_velocity_1e5_m_per_s": 1.55, "resistivity_times_mean_free_path_1e-16_ohm_m2": 47.2, "lowest_plasma_frequency_eV": 1.0, "highest_plasma_frequency_eV": 1.45, "resistivity_times_mean_free_path_along_best_axis_1e-16_ohm_m2": 39.5, "resistivity_times_mean_free_path_along_worst_axis_1e-16_ohm_m2": 77.4, "spin_polarisation_of_current_percent": -100}, "ground_state": {"method": "r²SCAN", "program": "dft", "energy_above_hull_meV_per_atom": 42, "magnetic_order": "ferromagnetic", "kind_of_order_is_decided_in_this_method": false}, "notes_on_the_results": {"notes": ["The plasma frequency is 1.45 eV in the ab plane and 1.00 along c, with a root mean square of 1.32.", "The resistivity times λ is 39.5 × 10⁻¹⁶ Ω m² in the ab plane and 77.4 along c, with a harmonic mean of 47.2.", "The mean plasma frequency is 0.06 eV for the majority spin and 1.31 eV for the minority spin, which add in squares. In these sums the two spins have 0.00 and 0.40 states per eV and atom. With one relaxation time, the current's spin polarisation is 100%, in favour of the minority spin.", "The remaining notes are on the crystal's structure and ground state.", "The magnetic order is undecided, since a rougher run with opposed spins, which are slight within the atomic spheres, ended near or below parallel spins and wasn't followed up.", "The ground state's Fermi level lies about 0.2 eV below a gap of about 2.1 eV, with 1 hole between them for every 15 atoms. The crystal's carriers and moments are those of holes in its anions' p bands. A functional without exact exchange spreads such holes too far, and so can a hybrid on the same symmetric structure. A real crystal would probably trap them, on single anions or in bonds between two, and not be a magnetic metal."]}, "run_times": {"this_property": ["r²SCAN single point with band energies, 7 runs (15 atoms, 525 k-points, spin-polarised): from 19 s (bands at 101 k-points) to 48 s (bands at 724 k-points) on 16 vCPUs (AMD EPYC), summing to 4.0 min.", "BoltzTraP2, band interpolation and Boltzmann transport, 4 runs (15 atoms, 17 bands): from 4 s (55 irreducible k-points) to 7 s (724 irreducible k-points) on 4 vCPUs (Intel Xeon), summing to 21 s.", "Together these used 65 vCPU-minutes."]}}